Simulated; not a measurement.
{"material": "amorphous SiO₂/largely crystalline HfO₂ with an oxide layer of 50% Ca and 50% Pr", "family": "dipole layers between amorphous silica and largely crystalline hafnia", "design": {"dopant": "Pr", "codopant": "Ca", "share": 50}, "added_cations_1e14_per_cm2": {"Ca": 3.63, "Pr": 3.63}, "method": "Learned potentials made this structure. NEP89 quenched the two films, and PET-MAD relaxed them, and then, with every mass set to 25 u, melted the middle of the stack at 5000 K, held it at 3200 K for 4.5 ps, cooled it to 1400 K in 9 ps and then to 100 K, and relaxed it. r²SCAN in our DFT code at 500 eV (PAW, Γ point, dipole correction) then relaxed it for up to 12 steps, towards 0.12 eV/Å. Atoms tagged 0 stayed where the potentials put them, and those tagged 2 moved as one body. The undoped stacks' and crystalline oxides' values were calculated beforehand in our DFT code, with the same PAW files. A threshold shift is the vacuum step of a blank, which is the same stack with a layer of HfO₂, less this stack's. The learned potential is poor for open 4f shells, so it melted La in place of Pr, and only the DFT relaxation tells the two apart. There Pr is trivalent, with its 4f electrons held in the core, so their levels are left out of the gap.", "check_against_measurements": "This method missed its check: for six elements, differences between mean shifts were 0.32 V off, where 0.25 was allowed and predicting no change gives 0.44. That supports a large change's direction, and not its size. The other quantities are unchecked. No measured shift was compared for Ca. No measured shift was compared for Pr.", "limits": "There is no silicon channel, gate metal or fixed charge, and the layer was put at the interface by hand. The potentials have no explicit long-range electrostatics. PET-MAD's energies favour large dipoles more than r²SCAN's do, so it probably exaggerates differences between layers. The slab's free faces can set its gap. The melt's height is fixed by an assumed volume for each oxide, which the added thickness mostly repeats.", "note": "This is one small glass. Its step scatters from glass to glass by 0.6 to 1.2 V, depending on the layer, so only the mean of many is a prediction. A state's shares are as our DFT code divides it among the atoms, and another division would give other shares.", "caution": "Some of these results are doubtful; see the notes after them.", "zero_of_the_shifts": "The blank only adds HfO₂ to HfO₂, which should shift nothing, yet its vacuum step lies 0.26 ± 0.05 V from that of the stack with no layer, for an unknown cause. So the zero of these shifts is unsure by about that much, and those from the blank were mostly more negative than the measured ones.", "threshold_shift_of_all_cells_V": {"mean": -0.807, "standard_error": 0.086, "cells": 125, "mean_from_the_stack_with_no_layer": -0.549}, "r2SCAN": {"vacuum_step_hafnia_less_silica_eV": 1.941, "slab_gap_eV": 3.22, "highest_filled_state_shares": {"Si": 0.0, "O": 0.95, "Hf": 0.04, "Pr": 0.0, "Ca": 0.0}, "lowest_empty_state_shares": {"Si": 0.26, "O": 0.67, "Hf": 0.0, "Pr": 0.0, "Ca": 0.06}, "threshold_shift_V": -2.337, "largest_force_left_eV_per_angstrom": 0.818, "dopants": {"Ca": {"effective_coordination_number": 4.36, "oxygen_bond_angstrom": 2.27, "share_of_its_oxygens_on_Si": 0.75, "share_of_its_oxygens_on_Hf": 0.56}, "Pr": {"effective_coordination_number": 5.49, "oxygen_bond_angstrom": 2.434, "share_of_its_oxygens_on_Si": 0.47, "share_of_its_oxygens_on_Hf": 0.74}}, "Si_O_Si_bridges": 38, "oxygens_on_one_Si": 20, "O_O_bonds": 0}, "structure_from_the_learned_potentials": {"cell_angstrom": [10.5, 10.5, 30.0], "elements": "Si O O Si Si Si Si O O Si Si O Si O O O O O O Si O O Si O O O O Si O Si O Si O O O O O O Si O O O Si O Si O Si Si O Si O Si Si O O Si O O O O O O O Si O Si O O O O O O O O O O Hf O O O O O O Hf Hf O Hf Hf Hf Hf O Hf O O Hf Hf Hf O O O O O O Hf Hf O O O O O O O Hf O O Hf O O O O O Hf O Hf O O O O O O O Hf O Hf O Hf Hf O O O Hf O Hf Hf O O Pr O Pr O Pr Ca O O Ca O Pr O Ca Ca O O", "tags": "111001111100101010001101100110101000101010111000011100101001101101110101111211211211111112111211211121221121112122111221211122121221121121112211111111111111111111", "positions_angstrom": [[7.834, 1.994, 13.714], [3.71, 4.409, 10.565], [2.884, 7.216, 12.819], [3.596, 3.694, 6.585], [5.059, 10.08, 8.405], [6.396, 8.778, 13.944], [0.023, 5.051, 13.584], [8.808, 3.671, 10.294], [8.359, 1.871, 12.086], [1.311, 7.485, 12.564], [6.963, 6.134, 8.172], [6.933, 4.547, 8.463], [10.282, 9.267, 10.882], [4.485, 0.013, 5.194], [5.608, 5.484, 12.076], [4.47, 0.942, 7.709], [2.197, 0.14, 11.292], [0.477, 1.61, 7.852], [4.698, 9.013, 7.257], [1.615, 8.083, 7.044], [0.364, 10.253, 15.73], [9.837, 6.163, 9.387], [4.222, 6.594, 6.538], [0.365, 2.056, 11.145], [9.969, 3.793, 12.736], [10.227, 4.294, 7.194], [6.672, 10.283, 8.571], [3.566, 0.656, 10.611], [4.732, 4.275, 17.678], [5.058, 1.201, 6.192], [7.978, 0.975, 17.623], [3.952, 9.093, 5.793], [10.121, 10.346, 9.683], [4.401, 7.62, 5.257], [2.312, 8.982, 5.835], [0.42, 6.954, 6.971], [0.612, 8.297, 13.799], [8.428, 6.353, 7.47], [3.033, 3.498, 9.399], [5.656, 6.439, 7.28], [1.024, 8.244, 11.114], [4.059, 3.789, 8.132], [5.015, 4.035, 11.541], [3.114, 1.922, 9.718], [7.423, 3.389, 9.482], [4.502, 2.638, 5.741], [7.608, 0.792, 7.672], [0.862, 3.185, 7.669], [8.03, 2.126, 8.544], [8.636, 6.796, 10.357], [9.06, 1.266, 14.524], [1.056, 0.961, 12.135], [9.959, 5.845, 7.71], [2.048, 3.235, 6.569], [8.952, 8.358, 10.756], [10.395, 0.1, 8.106], [7.135, 6.952, 9.571], [1.39, 3.783, 9.096], [3.802, 5.15, 5.936], [4.226, 9.828, 9.766], [4.388, 3.451, 12.893], [8.996, 0.065, 7.243], [1.63, 1.445, 13.518], [5.718, 3.737, 16.511], [0.916, 9.347, 7.845], [9.52, 2.877, 11.519], [6.184, 3.261, 10.586], [4.714, 1.027, 11.599], [6.688, 1.162, 6.356], [1.174, 4.579, 14.611], [2.917, 7.122, 7.453], [8.278, 6.02, 11.709], [9.083, 8.943, 18.82], [2.066, 3.446, 17.36], [1.336, 0.735, 20.778], [6.826, 0.238, 24.806], [7.694, 2.478, 18.912], [7.604, 3.582, 13.981], [8.756, 6.015, 23.165], [8.666, 8.964, 15.916], [9.345, 2.424, 19.938], [10.02, 3.974, 22.424], [3.771, 7.006, 15.701], [5.742, 9.848, 20.062], [9.548, 9.68, 14.322], [6.497, 3.769, 20.146], [4.893, 0.421, 16.734], [5.771, 5.661, 20.006], [0.203, 2.347, 21.346], [5.354, 5.815, 23.675], [5.672, 9.616, 18.061], [5.712, 2.255, 21.689], [3.843, 4.962, 20.043], [3.666, 9.406, 23.633], [2.138, 10.381, 19.16], [10.398, 5.875, 21.91], [7.692, 7.593, 22.459], [3.842, 10.185, 20.694], [5.799, 9.418, 15.328], [4.799, 7.133, 18.896], [6.738, 4.816, 24.649], [9.902, 6.17, 17.502], [0.458, 7.516, 22.929], [5.586, 9.857, 23.615], [2.867, 7.311, 19.449], [6.755, 8.339, 20.783], [7.5, 2.681, 22.716], [6.328, 6.03, 21.889], [3.631, 1.202, 18.204], [1.572, 3.522, 20.007], [2.078, 2.478, 22.55], [9.302, 7.534, 21.069], [2.83, 0.55, 22.378], [6.152, 7.885, 23.785], [6.344, 1.284, 19.812], [9.004, 6.989, 19.047], [6.626, 7.171, 14.28], [6.471, 0.27, 21.998], [4.712, 4.102, 22.652], [3.952, 2.42, 20.668], [3.599, 6.546, 24.177], [2.982, 4.031, 21.717], [7.816, 9.329, 13.336], [9.386, 10.185, 17.387], [8.634, 9.272, 23.076], [9.978, 0.806, 22.52], [2.875, 8.844, 18.03], [8.991, 2.402, 24.755], [9.204, 5.727, 14.274], [1.927, 5.641, 22.143], [4.546, 1.292, 23.202], [0.573, 4.588, 18.369], [7.237, 6.211, 18.597], [8.268, 0.93, 23.636], [3.356, 0.09, 15.594], [10.384, 9.27, 21.783], [8.392, 4.057, 23.85], [0.662, 0.551, 18.044], [10.009, 5.395, 19.97], [7.136, 3.53, 17.24], [2.549, 7.674, 22.933], [1.545, 9.605, 22.681], [7.332, 5.511, 13.384], [3.423, 3.22, 18.792], [3.604, 7.473, 21.334], [5.837, 4.937, 15.4], [0.87, 2.111, 15.863], [1.279, 8.647, 20.112], [2.163, 8.634, 15.83], [1.924, 6.037, 18.337], [5.763, 7.422, 16.841], [6.744, 0.124, 11.688], [6.475, 1.184, 13.671], [5.446, 8.918, 12.631], [4.55, 7.451, 11.365], [9.947, 3.406, 17.162], [3.515, 5.276, 14.385], [0.628, 6.03, 12.44], [8.619, 4.861, 16.284], [4.229, 1.38, 13.747], [5.13, 2.308, 15.958], [10.331, 10.271, 12.212]]}, "structure_after_r2SCAN": {"cell_angstrom": [10.5, 10.5, 30.0], "elements": "Si O O Si Si Si Si O O Si Si O Si O O O O O O Si O O Si O O O O Si O Si O Si O O O O O O Si O O O Si O Si O Si Si O Si O Si Si O O Si O O O O O O O Si O Si O O O O O O O O O O Hf O O O O O O Hf Hf O Hf Hf Hf Hf O Hf O O Hf Hf Hf O O O O O O Hf Hf O O O O O O O Hf O O Hf O O O O O Hf O Hf O O O O O O O Hf O Hf O Hf Hf O O O Hf O Hf Hf O O Pr O Pr O Pr Ca O O Ca O Pr O Ca Ca O O", "tags": "111001111100101010001101100110101000101010111000011100101001101101110101111211211211111112111211211121221121112122111221211122121221121121112211111111111111111111", "positions_angstrom": [[7.969, 1.881, 13.462], [3.745, 4.283, 10.586], [3.003, 7.01, 12.685], [3.596, 3.694, 6.585], [5.059, 10.08, 8.405], [6.685, 8.779, 13.806], [0.073, 5.044, 13.523], [8.958, 3.67, 10.191], [8.574, 1.757, 11.855], [1.469, 7.468, 12.553], [6.963, 6.134, 8.172], [6.933, 4.547, 8.463], [10.414, 9.282, 10.895], [4.485, 0.013, 5.194], [5.624, 5.461, 12.081], [4.47, 0.942, 7.709], [2.521, 0.238, 11.576], [0.477, 1.61, 7.852], [4.698, 9.013, 7.257], [1.615, 8.083, 7.044], [0.645, 10.468, 15.502], [9.875, 6.175, 9.364], [4.222, 6.594, 6.538], [0.578, 2.054, 11.084], [10.111, 3.777, 12.628], [10.227, 4.294, 7.194], [6.672, 10.283, 8.571], [3.696, 0.682, 10.566], [4.986, 4.142, 17.238], [5.058, 1.201, 6.192], [9.381, 1.403, 17.277], [3.952, 9.093, 5.793], [10.188, 10.361, 9.695], [4.401, 7.62, 5.257], [2.312, 8.982, 5.835], [0.42, 6.954, 6.971], [0.921, 8.325, 13.823], [8.428, 6.353, 7.47], [3.032, 3.447, 9.402], [5.656, 6.439, 7.28], [1.176, 8.279, 11.105], [4.059, 3.789, 8.132], [5.076, 3.99, 11.563], [3.042, 1.85, 9.654], [7.501, 3.416, 9.494], [4.502, 2.638, 5.741], [7.608, 0.792, 7.672], [0.862, 3.185, 7.669], [8.03, 2.126, 8.544], [8.688, 6.811, 10.348], [9.166, 1.214, 14.339], [1.225, 1.05, 12.201], [9.959, 5.845, 7.71], [2.048, 3.235, 6.569], [9.083, 8.363, 10.736], [10.395, 0.1, 8.106], [7.176, 7.0, 9.546], [1.39, 3.783, 9.096], [3.802, 5.15, 5.936], [4.17, 9.786, 9.716], [4.48, 3.375, 12.911], [8.996, 0.065, 7.243], [1.696, 1.672, 13.563], [6.188, 3.696, 16.238], [0.916, 9.347, 7.845], [9.695, 2.856, 11.4], [6.314, 3.33, 10.623], [5.028, 1.099, 11.255], [6.688, 1.162, 6.356], [1.212, 4.605, 14.599], [2.917, 7.122, 7.453], [8.3, 6.004, 11.653], [9.682, 9.228, 19.027], [2.294, 3.23, 17.351], [2.264, 0.836, 20.557], [7.739, 0.332, 24.669], [8.666, 2.812, 18.623], [7.67, 3.452, 13.608], [9.668, 6.109, 23.029], [9.142, 8.859, 15.965], [10.246, 2.595, 19.8], [10.933, 4.068, 22.288], [3.993, 7.17, 15.477], [6.753, 9.968, 19.876], [9.786, 9.658, 14.278], [7.399, 3.895, 19.973], [5.386, 0.416, 16.584], [6.634, 5.755, 19.947], [1.087, 2.434, 21.232], [6.266, 5.909, 23.538], [6.515, 9.777, 17.878], [6.647, 2.345, 21.475], [4.691, 5.036, 19.868], [4.579, 9.5, 23.497], [3.09, 10.207, 19.12], [11.306, 5.969, 21.804], [8.605, 7.687, 22.323], [4.843, 10.25, 20.566], [6.222, 9.481, 15.2], [5.653, 7.132, 18.832], [7.651, 4.91, 24.512], [10.735, 6.646, 17.547], [1.371, 7.61, 22.793], [6.499, 9.951, 23.478], [3.756, 7.138, 19.434], [7.687, 8.328, 20.557], [8.412, 2.775, 22.579], [7.317, 6.082, 21.787], [4.271, 1.245, 18.099], [2.342, 3.725, 19.969], [2.99, 2.572, 22.414], [10.234, 7.67, 21.018], [3.743, 0.644, 22.241], [7.064, 7.979, 23.649], [7.412, 1.381, 19.575], [9.657, 7.239, 19.093], [6.852, 7.196, 14.244], [7.384, 0.364, 21.861], [5.624, 4.196, 22.515], [4.838, 2.547, 20.47], [4.512, 6.64, 24.041], [3.903, 4.123, 21.604], [8.122, 9.253, 13.202], [10.061, 10.078, 17.324], [9.547, 9.366, 22.94], [10.891, 0.9, 22.384], [3.896, 8.722, 17.914], [9.903, 2.496, 24.618], [9.229, 5.616, 14.262], [2.839, 5.735, 22.006], [5.459, 1.386, 23.065], [1.19, 4.759, 18.38], [8.014, 6.293, 18.42], [9.181, 1.024, 23.499], [3.802, 0.066, 15.467], [11.262, 9.356, 21.716], [9.305, 4.151, 23.714], [1.572, -0.231, 17.798], [10.644, 5.544, 19.92], [7.609, 3.749, 16.982], [3.462, 7.768, 22.796], [2.457, 9.699, 22.545], [7.371, 5.421, 13.373], [3.933, 3.22, 18.641], [4.619, 7.437, 21.258], [6.058, 4.906, 15.108], [0.711, 2.326, 15.792], [2.273, 8.542, 20.079], [2.419, 8.845, 16.009], [2.774, 5.914, 18.22], [5.954, 7.578, 16.645], [6.996, 0.002, 11.451], [6.649, 1.012, 13.37], [5.668, 8.924, 12.545], [4.692, 7.404, 11.379], [10.15, 3.938, 17.351], [3.65, 5.27, 14.446], [0.604, 6.106, 12.423], [9.012, 5.581, 16.496], [4.438, 1.248, 13.553], [5.845, 2.171, 15.752], [10.558, 10.297, 12.207]]}, "notes_on_the_results": {"known_limit": "Where our DFT code holds a lanthanide's 4f shell in the core, it uses pslibrary's PAW files with an added f projector. That projector was set by agreement with VASP, so a repeat in VASP isn't wholly independent. "}, "run_times": ["melt and quench of 2 cells with the learned potential PET-MAD, 64 runs (162 atoms): 2,072 to 5,404 s each on 4 vCPUs (AMD EPYC, Intel Xeon).", "r²SCAN relaxation in our DFT code, 126 runs (162 atoms): 146 to 1,388 s each on 16 vCPUs (AMD EPYC, Intel Xeon).", "HSE06 single point in our DFT code, 4 runs (162 atoms): 453 to 1,267 s each on 16 vCPUs (AMD EPYC, Intel Xeon)."]}